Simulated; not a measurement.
{"step": "CH3OH* → CH2OH* + H*", "covered_by": "Cl*, 6 in the cell, or 5.3 a nm²", "face": "Mo(110)", "about": "Part of a network of reactions for the thermal atomic layer deposition of Mo on itself. The slab was cut from the crystal at rev-vdW-DF2's lattice (a = 3.149 Å), and is 6.7 Å thick, with its lowest 50% of atoms held. In rev-vdW-DF2's tests of this slab with Cl, CO and an adatom, a finer k-mesh than the energies' moved an energy of adsorption by up to 0.03 eV (1.5%), a wider cell (where the site was the same) by 0.02 eV (0.8%), and more held layers by 0.02 eV (0.9%), where the percentages are of those energies' mean size. ", "method": "Plane-wave PAW DFT in our DFT code. rev-vdW-DF2 made the structures and vibrations, from starts that learned potentials proposed, and r²SCAN+rVV10, optB88-vdW and RPBE are single points on those structures. optB88-vdW is close kin to rev-vdW-DF2, so their agreement shows little. RPBE has no dispersion, so it binds large fragments too weakly, to the slab and to each other. A star marks what is adsorbed. Energies are electronic, with no zero-point energy unless they say so. PET-MAD ran with D3 dispersion. The slab is Mo64, with its lowest 32 atoms held, in a cell of 1.12 nm² by 25 Å, with a dipole correction. Its k-mesh is 2×2 shifted for structures and 3×3 for energies, which are extrapolated from a Gaussian smearing of 0.2 eV. Each energy had a search for lower electronic states. rev-vdW-DF2's also tested for a magnet, and the other methods have spin only where it found one. In a bond or a structure the slab's atoms are marked (s) and the layer's (l), and z is from the slab's highest atom under the layer alone. Atoms count as bonded within 1.22 times the sum of their covalent radii plus 0.1 Å, and hollows of different stacking aren't told apart. Wavenumbers are with the slab held still, so by the reduced mass the stretch of a bond to one of its atoms is too low, by up to about half where that atom is much the lighter. The layer is held still too, so the stretch of a heavy atom's bond to one of its light atoms can be several times too low. The layer's copies are spectators, and whatever the equation names is added to them. Every structure has that same count, which stay whole on the slab but are arranged anew, and its energy is taken against the layer alone, as its own search arranged it, which needn't be the lowest way. What is added can squeeze the spectators into the rest of a small cell, which can cost more than on a wide face at this coverage. Only a metal atom that is added, bare or in a complex, may bond to spectators, and not if one of its ligands is their like. Any other bond to one counts as another species, and so as another step. Whether such a layer would form, or last at a process's temperature, isn't tested here. Each reactant and product is at its lowest found, in a cell of its own with the whole layer.", "the_layer_alone_in_rev-vdW-DF2": {"copies_by_their_bonds": {"Cl to 3 Mo": 6}}, "search": "The learned potential PET-MAD began 18 scans and 40 guesses with the bonds half made, tried tops in 64 further arrangements of the spectators, and refined the lowest. DFT tried 3 of its lowest paths, and a lower one may exist. Moves between sites, of the spectators too, are taken to be faster than the step.", "known_errors": ["Against 15 barriers of small molecules on Ru, Rh, Ir and NiAl, derived from measurements (three are those of functionals that match molecular beams, one of them RPBE), the mean absolute error was 0.41 eV (46% of the mean size) in rev-vdW-DF2, 0.50 (55%) in r²SCAN+rVV10, 0.35 (39%) in optB88-vdW and 0.16 (18%) in RPBE. On average rev-vdW-DF2 put the 7 from the gas 0.56 eV (77%) too low, the 5 splittings on the surface 0.29 eV (31%) too low and the 3 recombinations 0.28 eV (22%) too high. In rev-vdW-DF2, 29 differences between them of over 0.2 eV (0.87 on average) were 58% off, and 86% had the right sign. So rev-vdW-DF2 missed our pass mark (0.2 eV and 25%, with differences under 50% off and 85% right in sign). RPBE met it. Trends between faces are barely tested. No measured case had a halogen, a precursor or a large ligand, or was on Mo or a silicide.", "That check is of clean faces. Among spectators only two values were checked, water's binding among O on Ru and CO's barrier to burning among O on Rh (with 0.44 of a layer, against the measured 0.5), and the mean absolute error was 0.18 eV (20% of the mean size) in rev-vdW-DF2, 0.33 (37%) in r²SCAN+rVV10, 0.18 (21%) in optB88-vdW and 0.27 (30%) in RPBE. These are too few for a pass.", "A lower arrangement may exist. A fragment that is no step's reactant has seldom had such a start.", "Of 161 random states and tops on covered faces, a search twice as long from another seed found one lower by over 0.1 eV for 29 (18%), by 1.12 eV at most, and only a higher one for 25. It found one for 1 of the 2 that had none.", "In 14 random cases with no spin in the narrower cells, VASP's r²SCAN+rVV10 gave the saddles' heights over their two ends within 0.008 eV of this program's on average (1.0% of their mean size), and 0.04 eV at worst."], "outcome": "The top is a saddle that was converged on DFT's forces, with a negative curvature along its mode. DFT relaxations from its two sides gave the structures before and after it. Those could stop at 0.05 eV/Å, so either may be a shelf and no true minimum.", "top_above_the_reactants_eV": {"covered": {"rev-vdW-DF2": 0.96, "r²SCAN+rVV10": 1.01, "optB88-vdW": 1.08, "RPBE": 1.13, "range": "0.17 eV, 16% of their mean size (0.12 eV without RPBE)"}, "clean": {"rev-vdW-DF2": 0.69, "r²SCAN+rVV10": 0.72, "optB88-vdW": 0.78, "RPBE": 0.91}}, "top_above_the_free_molecule_eV": {"covered": {"rev-vdW-DF2": 0.29, "r²SCAN+rVV10": 0.23, "optB88-vdW": 0.32, "RPBE": 1.17, "range": "0.94 eV, 187% of their mean size (0.09 eV without RPBE)", "signs": "agree"}, "clean": {"rev-vdW-DF2": -0.15, "r²SCAN+rVV10": -0.25, "optB88-vdW": -0.09, "RPBE": 0.63}}, "top_above_the_products_eV": {"covered": {"rev-vdW-DF2": 0.95, "r²SCAN+rVV10": 1.01, "optB88-vdW": 0.96, "RPBE": 0.88, "range": "0.13 eV, 14% of their mean size (0.06 eV without RPBE)"}, "clean": {"rev-vdW-DF2": 1.25, "r²SCAN+rVV10": 1.38, "optB88-vdW": 1.25, "RPBE": 1.17}}, "reaction_energy_eV": {"covered": {"rev-vdW-DF2": 0.01, "r²SCAN+rVV10": 0.0, "optB88-vdW": 0.12, "RPBE": 0.24, "range": "0.24 eV, of values near zero (0.12 eV without RPBE)", "signs": "too near zero to tell"}, "clean": {"rev-vdW-DF2": -0.56, "r²SCAN+rVV10": -0.66, "optB88-vdW": -0.47, "RPBE": -0.26}}, "rise_of_the_top_from_the_clean_face_eV": {"rev-vdW-DF2": 0.44, "r²SCAN+rVV10": 0.48, "optB88-vdW": 0.41, "RPBE": 0.54, "range": "0.13 eV, 28% of their mean size (0.07 eV without RPBE)", "signs": "agree"}, "rates": {"about": "By transition-state theory, at kT/h over the highest in free energy of the top and the two sides, with no tunnelling, diffusion or count of equivalent paths. Where two fragments meet, a constant is per site, and is to be multiplied by both coverages. The adsorbate's atoms vibrate harmonically on a rigid slab, with imaginary modes and those under 50 cm⁻¹ raised to that, which understates the entropy of what is loosely bound. They leave out the layer's own vibrations and the entropy of its arrangements.", "°C": [200, 300, 400], "forward": {"rev-vdW-DF2_zero_point_change_to_the_top_eV": -0.19, "rev-vdW-DF2_prefactor_over_the_top_at_300_°C_per_s": "2.6e+12", "log10_rate_constant_per_s": {"rev-vdW-DF2": [4.1, 5.6, 6.7], "r²SCAN+rVV10": [3.6, 5.2, 6.3], "optB88-vdW": [2.9, 4.6, 5.8], "RPBE": [2.3, 4.2, 5.4], "range": [1.8, 1.4, 1.3], "range_without_RPBE": [1.2, 1.0, 0.9]}}, "backward": {"rev-vdW-DF2_zero_point_change_to_the_top_eV": -0.01, "rev-vdW-DF2_prefactor_over_the_top_at_300_°C_per_s": "1.1e+13", "log10_rate_constant_per_s": {"rev-vdW-DF2": [2.9, 4.7, 6.0], "r²SCAN+rVV10": [2.3, 4.2, 5.5], "optB88-vdW": [2.9, 4.7, 5.9], "RPBE": [3.6, 5.3, 6.5], "range": [1.3, 1.1, 1.0], "range_without_RPBE": [0.6, 0.5, 0.5]}}, "from_the_gas": {"about": "Of an ideal gas that is trapped at every collision, and then either leaves or takes this step, on 15 sites a nm². It assumes a free way to where the path begins, which may be a ready hole in the layer, so the real chance may be orders of magnitude lower.", "collisions_per_site_and_s_at_10_Pa": [14000.0, 13000.0, 12000.0], "log10_chance_per_collision_if_the_way_in_is_free": {"rev-vdW-DF2": [-6.3, -5.9, -5.5], "r²SCAN+rVV10": [-5.6, -5.3, -5.0], "optB88-vdW": [-6.7, -6.1, -5.7], "RPBE": [-15.7, -13.6, -12.1], "range": [10.1, 8.3, 7.1], "range_without_RPBE": [1.1, 0.8, 0.7]}}}, "in_rev-vdW-DF2": {"apart": {"CH3OH*": "O to 1 Mo", "CH2OH*": "C to 2 Mo; O to 1 Mo", "H*": "H to 3 Mo"}, "along_the_path": {"before": {"eV_against_the_top_on_the_structures_mesh": -0.7, "parting_C1–H4_Å": 1.1, "bonded": "O to 1 Mo"}, "top": {"eV_against_the_top_on_the_structures_mesh": 0.0, "parting_C1–H4_Å": 1.48, "bonded": "C to 1 Mo; H to 1 Mo; O to 1 Mo"}, "after": {"eV_against_the_top_on_the_structures_mesh": -0.86, "parting_C1–H4_Å": 2.72, "bonded": "C to 2 Mo; H to 3 Mo; O to 1 Mo"}}, "at_the_top": {"bonds_to_the_slab_Å": {"C1–Mo(s)": [2.4], "H4–Mo(s)": [1.84], "O5–Mo(s)": [2.29]}, "own_bonds_Å": {"C1–H2": 1.1, "C1–H3": 1.1, "C1–O5": 1.45, "O5–H6": 0.98}, "bader_charge_e": -0.33, "bader_charges_e": {"C1": 0.2, "H2": 0.07, "H3": 0.04, "H4": -0.14, "O5": -1.08, "H6": 0.57}, "work_function_eV": {"the_layer_alone": 4.61, "with_it": 4.22}, "wavenumbers_cm-1": "1062i 125 142 191 271 358 411 605 722 895 1047 1135 1272 1382 1653 2940 3004 3564", "to_the_nearest_spectators_Å": ["H2–Cl(l) 3.01", "H4–Cl(l) 3.18", "H6–Cl(l) 3.23"], "structure_Å": "C1 0.00 0.00 2.23; H2 0.87 0.64 2.42; H3 -0.70 0.08 3.08; H4 -1.15 0.10 1.31; O5 0.48 -1.36 2.12; H6 -0.18 -1.99 2.48; Mo(s) -0.09 0.73 -0.06; Mo(s) 0.86 -1.84 -0.09; Cl(l) 3.73 -0.11 1.85; Cl(l) -3.92 1.55 1.87; Cl(l) 0.22 -5.14 1.91"}}, "doubts": ["The barrier to getting through the layer from the gas has no estimate here, and may be what limits this step."], "run_times": ["a search for a fragment's layers with the learned potential PET-MAD (80 atoms): 1,005 s on 16 vCPUs (AMD EPYC).", "anneals by molecular dynamics, and relaxations with a learned potential, and not DFT (70 atoms): 75 s on one shared H100.", "relaxations with a learned potential, and not DFT (70 atoms): 1 s on one shared H100.", "rev-vdW-DF2 relaxation of a slab in our DFT code, 4 runs (70 atoms): 36 to 58 s each on 16 vCPUs (AMD EPYC).", "rev-vdW-DF2 single point on a slab in our DFT code, with a search for lower electronic states, 4 runs (70 to 76 atoms): 19 to 434 s each on 16 vCPUs (AMD EPYC, Intel Xeon).", "a search for a fragment's poses with the learned potential PET-MAD (70 atoms): 112 s on 16 vCPUs (AMD EPYC).", "a search for a step's saddles with the learned potential PET-MAD, 2 runs (70 to 76 atoms): 476 to 947 s each on 16 vCPUs (AMD EPYC, Intel Xeon).", "a search for a fragment's poses among spectators with the learned potential PET-MAD (76 atoms): 343 s on 16 vCPUs (Intel Xeon).", "rev-vdW-DF2 search for a saddle and its ends in our DFT code, with the learned potential PET-MAD choosing the steps (76 atoms): 1,719 s on 16 vCPUs (Intel Xeon).", "r²SCAN+rVV10 single point on a slab in our DFT code, with a search for lower electronic states, 2 runs (70 to 76 atoms): 121 to 184 s each on 16 vCPUs (AMD EPYC).", "optB88-vdW single point on a slab in our DFT code, with a search for lower electronic states, 2 runs (70 to 76 atoms): 42 to 126 s each on 16 vCPUs (AMD EPYC, Intel Xeon).", "RPBE single point on a slab in our DFT code, with a search for lower electronic states, 2 runs (70 to 76 atoms): 31 to 80 s each on 16 vCPUs (AMD EPYC, Intel Xeon).", "rev-vdW-DF2 force constants of an adsorbate by finite differences in our DFT code (76 atoms): 551 s on 16 vCPUs (AMD EPYC)."]}